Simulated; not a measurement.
{"series": "NH₃ splitting across Si–O in amorphous films", "what_changes": "the film", "about": "These values are gathered from the members' own records, and the series may have further members that aren't given here. A pair of members is compared in the methods that have both. The methods disagree on it if two put it in opposite orders, each by more than any stated margin, and it's otherwise too close to tell if one is within that margin. Signs are counted likewise. A percentage is null where the mean size is within the margin. Agreement between methods doesn't show that they're right.", "quantities": [{"quantity": "the lowest top over the free gas, in eV", "methods_and_checks": ["Plane-wave PAW DFT in VASP 6.6.1, at Γ, in periodic amorphous cells with no surface, which a learned potential quenched or annealed and DFT relaxed. The learned potential PET-MAD searched the bonds, and r²SCAN+rVV10 repeated a few. The other methods are single points at its structures. A molecule H–Y splits across a bond M–X, to give M–Y and X–H. It reacts, with no second one to help it, and energies have no zero-point term. A top is a path's highest saddle, and its barrier counts from the lowest minimum found before it, inside the film. A lowest value is among the few bonds that DFT repeated, and a typical one is a mean over about three near the potential's median. Energies over the free gas include the strain of making room in a cell of fixed volume, which a surface would spare, and which can outweigh the bonds' own energies in a dense film or for a large molecule. At a metal, Y usually ends among several cations, of which M is only one and needn't be the nearest, so a film's different bonds can give much the same products. In a silicate X may have no second Si, so that the reaction there cuts no bridge between two Si. These reactions missed our thin check against measurements: the lowest energies of reaction were about 1.1 eV (530%) too low, the measured ones lay between our lowest and typical ones, and one of three orders was wrong. In small molecules all four functionals put such tops about 0.2 eV (15%) under CCSD(T)'s, so their agreement doesn't bound the error. A typical value is also unsure by about 0.2 eV (11 to 27%), from the choice of bonds. In films with a metal, a harder search moved values by up to 0.4 eV (about half their size), and a large molecule's typical ones by far more."], "members": [{"member": "amorphous Al₂SiO₅", "note": "M and X stay bonded.", "r²SCAN+rVV10": 0.52, "r²SCAN": 0.81, "rev-vdW-DF2": 0.79, "PBE0-D3(BJ)": 0.5}, {"member": "amorphous CaMgSi₂O₆", "r²SCAN+rVV10": 1.05, "r²SCAN": 1.36, "rev-vdW-DF2": 1.15, "PBE0-D3(BJ)": 1.06}, {"member": "amorphous HfSiO₄", "note": "M and X stay bonded.", "r²SCAN+rVV10": -0.09, "r²SCAN": 0.21, "rev-vdW-DF2": 0.13, "PBE0-D3(BJ)": -0.1}, {"member": "amorphous Hf₂Si₂O₅N₂", "r²SCAN+rVV10": 0.43, "r²SCAN": 0.79, "rev-vdW-DF2": 0.52, "PBE0-D3(BJ)": 0.43}, {"member": "amorphous La₂Si₂O₇", "note": "With the gas taken from the path's start, the film relaxes to a form 0.28 eV over its first, so energies over the bare film may be too high by as much, and the barrier off by as much.", "r²SCAN+rVV10": 0.39, "rev-vdW-DF2": 0.5, "PBE0-D3(BJ)": 0.48}, {"member": "amorphous MgSiO₃", "note": "M and X stay bonded. The path's own end is only 0.14 eV under its top, so the way on to the products' lowest form may pass higher.", "r²SCAN+rVV10": 0.26, "r²SCAN": 0.54, "rev-vdW-DF2": 0.42, "PBE0-D3(BJ)": 0.23}, {"member": "amorphous SiOCN with 11% H", "r²SCAN+rVV10": 0.25, "r²SCAN": 0.52, "rev-vdW-DF2": 0.17, "PBE0-D3(BJ)": 0.33}, {"member": "amorphous SiO₂", "r²SCAN+rVV10": 0.21, "r²SCAN": 0.48, "rev-vdW-DF2": 0.31, "PBE0-D3(BJ)": 0.24}, {"member": "amorphous SiO₂ of low density", "r²SCAN+rVV10": 0.56, "r²SCAN": 0.76, "rev-vdW-DF2": 0.58, "PBE0-D3(BJ)": 0.57}, {"member": "amorphous SiO₂ of ordinary density, built by bond switching", "r²SCAN+rVV10": 0.49, "r²SCAN": 0.72, "rev-vdW-DF2": 0.42, "PBE0-D3(BJ)": 0.52}, {"member": "amorphous SiO₂ with one OH group to six Si", "r²SCAN+rVV10": 0.24, "r²SCAN": 0.45, "rev-vdW-DF2": 0.3, "PBE0-D3(BJ)": 0.24}, {"member": "amorphous SiOₓ with x = 1.5", "r²SCAN+rVV10": 0.53, "r²SCAN": 0.79, "rev-vdW-DF2": 0.48, "PBE0-D3(BJ)": 0.58}, {"member": "amorphous SiOₓ with x = 1.75", "r²SCAN+rVV10": 0.4, "r²SCAN": 0.61, "rev-vdW-DF2": 0.39, "PBE0-D3(BJ)": 0.4}, {"member": "amorphous Si₂N₂O", "note": "M and X stay bonded.", "r²SCAN+rVV10": 0.25, "r²SCAN": 0.57, "rev-vdW-DF2": 0.29, "PBE0-D3(BJ)": 0.24}, {"member": "amorphous Si₄O₅N₂", "r²SCAN+rVV10": 0.22, "r²SCAN": 0.5, "rev-vdW-DF2": 0.43, "PBE0-D3(BJ)": 0.15}, {"member": "amorphous TiSi₂O₆", "r²SCAN+rVV10": -0.18, "r²SCAN": 0.06, "rev-vdW-DF2": -0.13, "PBE0-D3(BJ)": -0.18}, {"member": "amorphous Y₂Si₂O₇", "note": "M and X stay bonded.", "r²SCAN+rVV10": 0.35, "r²SCAN": 0.69, "rev-vdW-DF2": 0.45, "PBE0-D3(BJ)": 0.35}, {"member": "amorphous Zn₂SiO₄", "note": "With the gas taken from the path's start, the film relaxes to a form 0.23 eV over its first, so energies over the bare film may be too high by as much, and the barrier off by as much.", "r²SCAN+rVV10": 0.23, "r²SCAN": 0.57, "rev-vdW-DF2": 0.46, "PBE0-D3(BJ)": 0.23}, {"member": "amorphous ZrSiO₄", "note": "The path's own end is only 0.06 eV under its top, so the way on to the products' lowest form may pass higher.", "r²SCAN+rVV10": 0.04, "r²SCAN": 0.35, "rev-vdW-DF2": 0.2, "PBE0-D3(BJ)": 0.01}, {"member": "amorphous silicon oxycarbide with 9% C and no H", "r²SCAN+rVV10": -0.41, "r²SCAN": -0.21, "rev-vdW-DF2": -0.25, "PBE0-D3(BJ)": -0.47}, {"member": "borophosphosilicate glass with three B and two P to 14 Si", "r²SCAN+rVV10": 0.1, "r²SCAN": 0.33, "rev-vdW-DF2": 0.08, "PBE0-D3(BJ)": 0.1}, {"member": "borosilicate glass with four B to 15 Si", "r²SCAN+rVV10": 0.27, "r²SCAN": 0.53, "rev-vdW-DF2": 0.35, "PBE0-D3(BJ)": 0.3}, {"member": "densified amorphous SiO₂", "r²SCAN+rVV10": 0.24, "r²SCAN": 0.51, "rev-vdW-DF2": 0.41, "PBE0-D3(BJ)": 0.21}, {"member": "fluorosilicate glass (SiOF) with 7% F", "r²SCAN+rVV10": 0.39, "r²SCAN": 0.61, "rev-vdW-DF2": 0.28, "PBE0-D3(BJ)": 0.39}, {"member": "organosilicate glass (SiCOH) with CH₂ as a quarter of its bridges", "r²SCAN+rVV10": 1.08, "r²SCAN": 1.32, "rev-vdW-DF2": 0.99, "PBE0-D3(BJ)": 1.15}, {"member": "organosilicate glass (SiCOH) with one methyl group to each Si", "r²SCAN+rVV10": 0.93, "r²SCAN": 1.12, "rev-vdW-DF2": 0.83, "PBE0-D3(BJ)": 0.95}, {"member": "organosilicate glass (SiCOH) with one methyl group to three Si", "r²SCAN+rVV10": 0.55, "r²SCAN": 0.77, "rev-vdW-DF2": 0.56, "PBE0-D3(BJ)": 0.56}, {"member": "organosilicate glass (SiCOH) with two methyl groups to three Si", "r²SCAN+rVV10": 0.93, "r²SCAN": 1.13, "rev-vdW-DF2": 0.9, "PBE0-D3(BJ)": 0.98}, {"member": "phosphosilicate glass with one P to eight Si", "note": "The path's stretches weren't all joined by saddles' own descents, so it may have a further hump.", "r²SCAN+rVV10": 0.34, "r²SCAN": 0.59, "rev-vdW-DF2": 0.43, "PBE0-D3(BJ)": 0.35}, {"member": "porous organosilicate glass (SiCOH) with two methyl groups to three Si", "r²SCAN+rVV10": 0.95, "r²SCAN": 1.09, "rev-vdW-DF2": 0.87, "PBE0-D3(BJ)": 0.99}]}, {"quantity": "the barrier at the bond with the lowest top, in eV"}, {"quantity": "the lowest energy of reaction, in eV", "methods_and_checks": ["Plane-wave PAW DFT in VASP 6.6.1, at Γ, in periodic amorphous cells with no surface, which a learned potential quenched or annealed and DFT relaxed. The learned potential PET-MAD searched the bonds, and r²SCAN+rVV10 repeated a few. The other methods are single points at its structures. A molecule H–Y splits across a bond M–X, to give M–Y and X–H. It reacts, with no second one to help it, and energies have no zero-point term. A top is a path's highest saddle, and its barrier counts from the lowest minimum found before it, inside the film. A lowest value is among the few bonds that DFT repeated, and a typical one is a mean over about three near the potential's median. Energies over the free gas include the strain of making room in a cell of fixed volume, which a surface would spare, and which can outweigh the bonds' own energies in a dense film or for a large molecule. At a metal, Y usually ends among several cations, of which M is only one and needn't be the nearest, so a film's different bonds can give much the same products. In a silicate X may have no second Si, so that the reaction there cuts no bridge between two Si. These reactions missed our thin check against measurements: the lowest energies of reaction were about 1.1 eV (530%) too low, the measured ones lay between our lowest and typical ones, and one of three orders was wrong. In small molecules all four functionals put such tops about 0.2 eV (15%) under CCSD(T)'s, so their agreement doesn't bound the error. A typical value is also unsure by about 0.2 eV (11 to 27%), from the choice of bonds. In films with a metal, a harder search moved values by up to 0.4 eV (about half their size), and a large molecule's typical ones by far more."], "members": [{"member": "amorphous Al₂SiO₅", "r²SCAN+rVV10": -0.58, "r²SCAN": -0.25, "rev-vdW-DF2": -0.6, "PBE0-D3(BJ)": -0.53}, {"member": "amorphous CaMgSi₂O₆", "r²SCAN+rVV10": -0.12, "r²SCAN": 0.18, "rev-vdW-DF2": 0.06, "PBE0-D3(BJ)": -0.13}, {"member": "amorphous HfSiO₄", "r²SCAN+rVV10": -0.66, "r²SCAN": -0.35, "rev-vdW-DF2": -0.54, "PBE0-D3(BJ)": -0.59}, {"member": "amorphous Hf₂Si₂O₅N₂", "r²SCAN+rVV10": -0.27, "r²SCAN": 0.1, "rev-vdW-DF2": -0.19, "PBE0-D3(BJ)": -0.27}, {"member": "amorphous La₂Si₂O₇", "r²SCAN+rVV10": -0.31, "r²SCAN": 0.01, "rev-vdW-DF2": -0.13, "PBE0-D3(BJ)": -0.32}, {"member": "amorphous MgSiO₃", "note": "M and X stay bonded.", "r²SCAN+rVV10": -0.15, "r²SCAN": 0.12, "rev-vdW-DF2": 0.02, "PBE0-D3(BJ)": -0.23}, {"member": "amorphous SiOCN with 11% H", "r²SCAN+rVV10": -0.96, "r²SCAN": -0.72, "rev-vdW-DF2": -0.9, "PBE0-D3(BJ)": -0.91}, {"member": "amorphous SiO₂", "r²SCAN+rVV10": -0.37, "r²SCAN": -0.15, "rev-vdW-DF2": -0.21, "PBE0-D3(BJ)": -0.42}, {"member": "amorphous SiO₂ of low density", "r²SCAN+rVV10": -0.17, "r²SCAN": 0.01, "rev-vdW-DF2": -0.04, "PBE0-D3(BJ)": -0.17}, {"member": "amorphous SiO₂ of ordinary density, built by bond switching", "r²SCAN+rVV10": -0.44, "r²SCAN": -0.22, "rev-vdW-DF2": -0.25, "PBE0-D3(BJ)": -0.46}, {"member": "amorphous SiO₂ with one OH group to six Si", "r²SCAN+rVV10": -0.39, "r²SCAN": -0.17, "rev-vdW-DF2": -0.35, "PBE0-D3(BJ)": -0.43}, {"member": "amorphous SiOₓ with x = 1.5", "r²SCAN+rVV10": -0.04, "r²SCAN": 0.21, "rev-vdW-DF2": 0.03, "PBE0-D3(BJ)": 0.02}, {"member": "amorphous SiOₓ with x = 1.75", "r²SCAN+rVV10": -0.24, "r²SCAN": 0.0, "rev-vdW-DF2": -0.08, "PBE0-D3(BJ)": -0.22}, {"member": "amorphous Si₂N₂O", "note": "M and X stay bonded.", "r²SCAN+rVV10": -0.35, "r²SCAN": -0.03, "rev-vdW-DF2": -0.24, "PBE0-D3(BJ)": -0.4}, {"member": "amorphous Si₄O₅N₂", "r²SCAN+rVV10": -0.66, "r²SCAN": -0.38, "rev-vdW-DF2": -0.42, "PBE0-D3(BJ)": -0.76}, {"member": "amorphous TiSi₂O₆", "note": "With the gas taken from the path's start, the film relaxes to a form 0.24 eV over its first, so energies over the bare film may be too high by as much, and the barrier off by as much.", "r²SCAN+rVV10": -0.82, "r²SCAN": -0.53, "rev-vdW-DF2": -0.55, "PBE0-D3(BJ)": -0.81}, {"member": "amorphous Y₂Si₂O₇", "r²SCAN+rVV10": -0.02, "r²SCAN": 0.3, "rev-vdW-DF2": 0.16, "PBE0-D3(BJ)": -0.08}, {"member": "amorphous Zn₂SiO₄", "r²SCAN+rVV10": -0.41, "r²SCAN": -0.07, "rev-vdW-DF2": -0.4, "PBE0-D3(BJ)": -0.32}, {"member": "amorphous ZrSiO₄", "r²SCAN+rVV10": -1.07, "r²SCAN": -0.76, "rev-vdW-DF2": -0.95, "PBE0-D3(BJ)": -0.97}, {"member": "amorphous silicon oxycarbide with 9% C and no H", "r²SCAN+rVV10": -1.13, "r²SCAN": -0.9, "rev-vdW-DF2": -0.77, "PBE0-D3(BJ)": -1.26}, {"member": "borophosphosilicate glass with three B and two P to 14 Si", "r²SCAN+rVV10": -0.25, "r²SCAN": -0.04, "rev-vdW-DF2": -0.08, "PBE0-D3(BJ)": -0.3}, {"member": "borosilicate glass with four B to 15 Si", "r²SCAN+rVV10": -0.35, "r²SCAN": -0.12, "rev-vdW-DF2": -0.2, "PBE0-D3(BJ)": -0.35}, {"member": "densified amorphous SiO₂", "r²SCAN+rVV10": -0.32, "r²SCAN": -0.05, "rev-vdW-DF2": -0.12, "PBE0-D3(BJ)": -0.38}, {"member": "fluorosilicate glass (SiOF) with 7% F", "r²SCAN+rVV10": -0.07, "r²SCAN": 0.15, "rev-vdW-DF2": -0.09, "PBE0-D3(BJ)": -0.05}, {"member": "organosilicate glass (SiCOH) with CH₂ as a quarter of its bridges", "r²SCAN+rVV10": 0.15, "r²SCAN": 0.35, "rev-vdW-DF2": 0.12, "PBE0-D3(BJ)": 0.16}, {"member": "organosilicate glass (SiCOH) with one methyl group to each Si", "r²SCAN+rVV10": -0.11, "r²SCAN": 0.06, "rev-vdW-DF2": -0.13, "PBE0-D3(BJ)": -0.13}, {"member": "organosilicate glass (SiCOH) with one methyl group to three Si", "r²SCAN+rVV10": -0.2, "r²SCAN": -0.05, "rev-vdW-DF2": -0.2, "PBE0-D3(BJ)": -0.25}, {"member": "organosilicate glass (SiCOH) with two methyl groups to three Si", "r²SCAN+rVV10": 0.05, "r²SCAN": 0.26, "rev-vdW-DF2": 0.0, "PBE0-D3(BJ)": 0.05}, {"member": "phosphosilicate glass with one P to eight Si", "r²SCAN+rVV10": -0.31, "r²SCAN": -0.06, "rev-vdW-DF2": -0.3, "PBE0-D3(BJ)": -0.28}, {"member": "porous organosilicate glass (SiCOH) with two methyl groups to three Si", "r²SCAN+rVV10": 0.13, "r²SCAN": 0.21, "rev-vdW-DF2": 0.11, "PBE0-D3(BJ)": 0.12}], "agreement": {"margin": 0.1, "all methods": {"on_each_member's_sign": {"agree": 13, "disagree": 2, "too_close_to_tell": 15}, "on_each_pair's_order": {"agree": 279, "disagree": 8, "too_close_to_tell": 148}}, "r²SCAN against r²SCAN+rVV10": {"on_each_member's_sign": {"agree": 13, "disagree": 2, "too_close_to_tell": 15}, "on_each_pair's_order": {"agree": 312, "disagree": 0, "too_close_to_tell": 123}, "mean_difference": 0.252, "mean_absolute_difference_as_percent_of_the_mean_size": 68.0, "mean_absolute_difference_in_changes_between_members_as_percent_of_their_mean_size": 19.7}, "rev-vdW-DF2 against r²SCAN+rVV10": {"on_each_member's_sign": {"agree": 21, "disagree": 0, "too_close_to_tell": 9}, "on_each_pair's_order": {"agree": 302, "too_close_to_tell": 132}, "mean_difference": 0.107, "mean_absolute_difference_as_percent_of_the_mean_size": 31.7, "mean_absolute_difference_in_changes_between_members_as_percent_of_their_mean_size": 32.0}, "PBE0-D3(BJ) against r²SCAN+rVV10": {"on_each_member's_sign": {"agree": 26, "disagree": 0, "too_close_to_tell": 4}, "on_each_pair's_order": {"agree": 325, "disagree": 0, "too_close_to_tell": 110}, "mean_difference": -0.00767, "mean_absolute_difference_as_percent_of_the_mean_size": 11.3, "mean_absolute_difference_in_changes_between_members_as_percent_of_their_mean_size": 16.9}}}, {"quantity": "a typical top over the free gas, in eV", "methods_and_checks": ["Plane-wave PAW DFT in VASP 6.6.1, at Γ, in periodic amorphous cells with no surface, which a learned potential quenched or annealed and DFT relaxed. The learned potential PET-MAD searched the bonds, and r²SCAN+rVV10 repeated a few. The other methods are single points at its structures. A molecule H–Y splits across a bond M–X, to give M–Y and X–H. It reacts, with no second one to help it, and energies have no zero-point term. A top is a path's highest saddle, and its barrier counts from the lowest minimum found before it, inside the film. A lowest value is among the few bonds that DFT repeated, and a typical one is a mean over about three near the potential's median. Energies over the free gas include the strain of making room in a cell of fixed volume, which a surface would spare, and which can outweigh the bonds' own energies in a dense film or for a large molecule. At a metal, Y usually ends among several cations, of which M is only one and needn't be the nearest, so a film's different bonds can give much the same products. In a silicate X may have no second Si, so that the reaction there cuts no bridge between two Si. These reactions missed our thin check against measurements: the lowest energies of reaction were about 1.1 eV (530%) too low, the measured ones lay between our lowest and typical ones, and one of three orders was wrong. In small molecules all four functionals put such tops about 0.2 eV (15%) under CCSD(T)'s, so their agreement doesn't bound the error. A typical value is also unsure by about 0.2 eV (11 to 27%), from the choice of bonds. In films with a metal, a harder search moved values by up to 0.4 eV (about half their size), and a large molecule's typical ones by far more."], "members": [{"member": "amorphous Al₂SiO₅", "note": "It's over 3 bonds. M and X stay bonded at 3 of them. A doubt at one of them: The path's stretches weren't all joined by saddles' own descents, so it may have a further hump.", "r²SCAN+rVV10": 2.16, "r²SCAN": 2.46, "rev-vdW-DF2": 2.22, "PBE0-D3(BJ)": 2.11}, {"member": "amorphous CaMgSi₂O₆", "note": "It's over 3 bonds. A doubt at one of them: With the gas taken from the path's start, the film relaxes to a form 0.19 eV over its first, so energies over the bare film may be too high by as much, and the barrier off by as much. A doubt at one of them: With the gas taken from the path's start, the film relaxes to a form 0.83 eV over its first, so energies over the bare film may be too high by as much, and the barrier off by as much.", "r²SCAN+rVV10": 1.98, "r²SCAN": 2.3, "rev-vdW-DF2": 2.03, "PBE0-D3(BJ)": 2.03}, {"member": "amorphous HfSiO₄", "note": "It's over 3 bonds. M and X stay bonded at 1 of them. A doubt at one of them: The path's stretches weren't all joined by saddles' own descents, so it may have a further hump. A doubt at one of them: The path's own end is only 0.06 eV under its top, so the way on to the products' lowest form may pass higher.", "r²SCAN+rVV10": 1.49, "r²SCAN": 1.81, "rev-vdW-DF2": 1.58, "PBE0-D3(BJ)": 1.53}, {"member": "amorphous Hf₂Si₂O₅N₂", "note": "It's over 3 bonds. A doubt at one of them: The path's stretches weren't all joined by saddles' own descents, so it may have a further hump. A doubt at one of them: With the gas taken from the path's start, the film relaxes to a form 0.71 eV over its first, so energies over the bare film may be too high by as much, and the barrier off by as much. The path's stretches weren't all joined by saddles' own descents, so it may have a further hump. A doubt at one of them: The path's stretches weren't all joined by saddles' own descents, so it may have a further hump.", "r²SCAN+rVV10": 2.79, "r²SCAN": 3.13, "rev-vdW-DF2": 2.9, "PBE0-D3(BJ)": 2.63}, {"member": "amorphous La₂Si₂O₇", "note": "It's over 2 bonds. M and X stay bonded at 1 of them. A doubt at one of them: With the gas taken from the path's start, the film relaxes to a form 0.42 eV over its first, so energies over the bare film may be too high by as much, and the barrier off by as much. The path's stretches weren't all joined by saddles' own descents, so it may have a further hump.", "r²SCAN+rVV10": 2.09, "r²SCAN": 2.42, "rev-vdW-DF2": 2.16, "PBE0-D3(BJ)": 2.17}, {"member": "amorphous MgSiO₃", "note": "It's over 3 bonds. M and X stay bonded at 1 of them.", "r²SCAN+rVV10": 2.57, "r²SCAN": 2.86, "rev-vdW-DF2": 2.67, "PBE0-D3(BJ)": 2.5}, {"member": "amorphous SiOCN with 11% H", "note": "It's over 3 bonds. M and X stay bonded at 1 of them. ", "r²SCAN+rVV10": 2.16, "r²SCAN": 2.43, "rev-vdW-DF2": 2.09, "PBE0-D3(BJ)": 2.16}, {"member": "amorphous SiO₂", "note": "It's over 3 bonds.", "r²SCAN+rVV10": 1.72, "r²SCAN": 1.97, "rev-vdW-DF2": 1.62, "PBE0-D3(BJ)": 1.76}, {"member": "amorphous SiO₂ of low density", "note": "It's over 3 bonds.", "r²SCAN+rVV10": 1.74, "r²SCAN": 1.95, "rev-vdW-DF2": 1.7, "PBE0-D3(BJ)": 1.74}, {"member": "amorphous SiO₂ of ordinary density, built by bond switching", "note": "It's over 3 bonds. M and X stay bonded at 1 of them.", "r²SCAN+rVV10": 1.85, "r²SCAN": 2.11, "rev-vdW-DF2": 1.8, "PBE0-D3(BJ)": 1.88}, {"member": "amorphous SiO₂ with one OH group to six Si", "note": "It's over 3 bonds.", "r²SCAN+rVV10": 1.6, "r²SCAN": 1.86, "rev-vdW-DF2": 1.51, "PBE0-D3(BJ)": 1.64}, {"member": "amorphous SiOₓ with x = 1.5", "note": "It's over 3 bonds.", "r²SCAN+rVV10": 1.84, "r²SCAN": 2.09, "rev-vdW-DF2": 1.75, "PBE0-D3(BJ)": 1.88}, {"member": "amorphous SiOₓ with x = 1.75", "note": "It's over 3 bonds. M and X stay bonded at 1 of them.", "r²SCAN+rVV10": 1.86, "r²SCAN": 2.13, "rev-vdW-DF2": 1.84, "PBE0-D3(BJ)": 1.89}, {"member": "amorphous Si₂N₂O", "note": "It's over 3 bonds. M and X stay bonded at 2 of them. A doubt at one of them: The path's stretches weren't all joined by saddles' own descents, so it may have a further hump.", "r²SCAN+rVV10": 2.9, "r²SCAN": 3.24, "rev-vdW-DF2": 2.85, "PBE0-D3(BJ)": 2.85}, {"member": "amorphous Si₄O₅N₂", "note": "It's over 3 bonds. M and X stay bonded at 2 of them.", "r²SCAN+rVV10": 2.25, "r²SCAN": 2.53, "rev-vdW-DF2": 2.29, "PBE0-D3(BJ)": 2.2}, {"member": "amorphous TiSi₂O₆", "note": "It's over 3 bonds. M and X stay bonded at 2 of them. A doubt at one of them: With the gas taken from the path's start, the film relaxes to a form 0.55 eV over its first, so energies over the bare film may be too high by as much, and the barrier off by as much.", "r²SCAN+rVV10": 1.72, "r²SCAN": 2.02, "rev-vdW-DF2": 1.72, "PBE0-D3(BJ)": 1.83}, {"member": "amorphous Y₂Si₂O₇", "note": "It's over 3 bonds. A doubt at one of them: The path's own end is only 0.01 eV under its top, so the way on to the products' lowest form may pass higher. A doubt at one of them: With the gas taken from the path's start, the film relaxes to a form 1.03 eV over its first, so energies over the bare film may be too high by as much, and the barrier off by as much.", "r²SCAN+rVV10": 2.48, "r²SCAN": 2.8, "rev-vdW-DF2": 2.46, "PBE0-D3(BJ)": 2.41}, {"member": "amorphous Zn₂SiO₄", "note": "It's over 3 bonds. M and X stay bonded at 2 of them. A doubt at one of them: The path's stretches weren't all joined by saddles' own descents, so it may have a further hump.", "r²SCAN+rVV10": 1.96, "r²SCAN": 2.29, "rev-vdW-DF2": 2.05, "PBE0-D3(BJ)": 2.0}, {"member": "amorphous ZrSiO₄", "note": "It's over 3 bonds. A doubt at one of them: The path's stretches weren't all joined by saddles' own descents, so it may have a further hump.", "r²SCAN+rVV10": 2.06, "r²SCAN": 2.39, "rev-vdW-DF2": 2.07, "PBE0-D3(BJ)": 2.07}, {"member": "amorphous silicon oxycarbide with 9% C and no H", "note": "It's over 3 bonds. M and X stay bonded at 1 of them.", "r²SCAN+rVV10": 1.52, "r²SCAN": 1.77, "rev-vdW-DF2": 1.55, "PBE0-D3(BJ)": 1.5}, {"member": "borophosphosilicate glass with three B and two P to 14 Si", "note": "It's over 3 bonds. A doubt at one of them: The path's own end is only 0.17 eV under its top, so the way on to the products' lowest form may pass higher.", "r²SCAN+rVV10": 1.69, "r²SCAN": 1.95, "rev-vdW-DF2": 1.59, "PBE0-D3(BJ)": 1.76}, {"member": "borosilicate glass with four B to 15 Si", "note": "It's over 3 bonds.", "r²SCAN+rVV10": 1.51, "r²SCAN": 1.76, "rev-vdW-DF2": 1.44, "PBE0-D3(BJ)": 1.58}, {"member": "densified amorphous SiO₂", "note": "It's over 3 bonds. M and X stay bonded at 1 of them. A doubt at one of them: The path's own end is only 0.18 eV under its top, so the way on to the products' lowest form may pass higher. A doubt at one of them: The path's own end is only 0.15 eV under its top, so the way on to the products' lowest form may pass higher.", "r²SCAN+rVV10": 2.35, "r²SCAN": 2.64, "rev-vdW-DF2": 2.27, "PBE0-D3(BJ)": 2.44}, {"member": "fluorosilicate glass (SiOF) with 7% F", "note": "It's over 3 bonds.", "r²SCAN+rVV10": 1.47, "r²SCAN": 1.71, "rev-vdW-DF2": 1.41, "PBE0-D3(BJ)": 1.52}, {"member": "organosilicate glass (SiCOH) with CH₂ as a quarter of its bridges", "note": "It's over 3 bonds.", "r²SCAN+rVV10": 1.99, "r²SCAN": 2.23, "rev-vdW-DF2": 1.94, "PBE0-D3(BJ)": 2.03}, {"member": "organosilicate glass (SiCOH) with one methyl group to each Si", "note": "It's over 3 bonds.", "r²SCAN+rVV10": 1.52, "r²SCAN": 1.74, "rev-vdW-DF2": 1.45, "PBE0-D3(BJ)": 1.58}, {"member": "organosilicate glass (SiCOH) with one methyl group to three Si", "note": "It's over 3 bonds.", "r²SCAN+rVV10": 1.66, "r²SCAN": 1.9, "rev-vdW-DF2": 1.62, "PBE0-D3(BJ)": 1.69}, {"member": "organosilicate glass (SiCOH) with two methyl groups to three Si", "note": "It's over 3 bonds.", "r²SCAN+rVV10": 1.66, "r²SCAN": 1.88, "rev-vdW-DF2": 1.61, "PBE0-D3(BJ)": 1.71}, {"member": "phosphosilicate glass with one P to eight Si", "note": "It's over 3 bonds. M and X stay bonded at 2 of them. A doubt at one of them: The path's own end is only 0.19 eV under its top, so the way on to the products' lowest form may pass higher.", "r²SCAN+rVV10": 1.87, "r²SCAN": 2.14, "rev-vdW-DF2": 1.82, "PBE0-D3(BJ)": 1.9}, {"member": "porous organosilicate glass (SiCOH) with two methyl groups to three Si", "note": "It's over 3 bonds.", "r²SCAN+rVV10": 1.55, "r²SCAN": 1.76, "rev-vdW-DF2": 1.49, "PBE0-D3(BJ)": 1.62}], "agreement": {"margin": 0.1, "all methods": {"on_each_member's_sign": {"agree": 30, "disagree": 0}, "on_each_pair's_order": {"agree": 342, "disagree": 0, "too_close_to_tell": 93}}, "r²SCAN against r²SCAN+rVV10": {"on_each_member's_sign": {"agree": 30, "disagree": 0}, "on_each_pair's_order": {"agree": 364, "disagree": 0, "too_close_to_tell": 71}, "mean_difference": 0.275, "mean_absolute_difference_as_percent_of_the_mean_size": 14.2, "mean_absolute_difference_in_changes_between_members_as_percent_of_their_mean_size": 10.8}, "rev-vdW-DF2 against r²SCAN+rVV10": {"on_each_member's_sign": {"agree": 30, "disagree": 0}, "on_each_pair's_order": {"agree": 352, "disagree": 0, "too_close_to_tell": 83}, "mean_difference": -0.017, "mean_absolute_difference_as_percent_of_the_mean_size": 3.1, "mean_absolute_difference_in_changes_between_members_as_percent_of_their_mean_size": 17.1}, "PBE0-D3(BJ) against r²SCAN+rVV10": {"on_each_member's_sign": {"agree": 30, "disagree": 0}, "on_each_pair's_order": {"agree": 360, "disagree": 0, "too_close_to_tell": 75}, "mean_difference": 0.02, "mean_absolute_difference_as_percent_of_the_mean_size": 2.7, "mean_absolute_difference_in_changes_between_members_as_percent_of_their_mean_size": 14.3}}}, {"quantity": "a typical barrier, in eV", "methods_and_checks": ["Plane-wave PAW DFT in VASP 6.6.1, at Γ, in periodic amorphous cells with no surface, which a learned potential quenched or annealed and DFT relaxed. The learned potential PET-MAD searched the bonds, and r²SCAN+rVV10 repeated a few. The other methods are single points at its structures. A molecule H–Y splits across a bond M–X, to give M–Y and X–H. It reacts, with no second one to help it, and energies have no zero-point term. A top is a path's highest saddle, and its barrier counts from the lowest minimum found before it, inside the film. A lowest value is among the few bonds that DFT repeated, and a typical one is a mean over about three near the potential's median. Energies over the free gas include the strain of making room in a cell of fixed volume, which a surface would spare, and which can outweigh the bonds' own energies in a dense film or for a large molecule. At a metal, Y usually ends among several cations, of which M is only one and needn't be the nearest, so a film's different bonds can give much the same products. In a silicate X may have no second Si, so that the reaction there cuts no bridge between two Si. These reactions missed our thin check against measurements: the lowest energies of reaction were about 1.1 eV (530%) too low, the measured ones lay between our lowest and typical ones, and one of three orders was wrong. In small molecules all four functionals put such tops about 0.2 eV (15%) under CCSD(T)'s, so their agreement doesn't bound the error. A typical value is also unsure by about 0.2 eV (11 to 27%), from the choice of bonds. In films with a metal, a harder search moved values by up to 0.4 eV (about half their size), and a large molecule's typical ones by far more."], "members": [{"member": "amorphous Al₂SiO₅", "note": "It's over 3 bonds. M and X stay bonded at 3 of them. A doubt at one of them: The path's stretches weren't all joined by saddles' own descents, so it may have a further hump.", "r²SCAN+rVV10": 2.53, "r²SCAN": 2.54, "rev-vdW-DF2": 2.45, "PBE0-D3(BJ)": 2.49}, {"member": "amorphous CaMgSi₂O₆", "note": "It's over 3 bonds. A doubt at one of them: With the gas taken from the path's start, the film relaxes to a form 0.19 eV over its first, so energies over the bare film may be too high by as much, and the barrier off by as much. A doubt at one of them: With the gas taken from the path's start, the film relaxes to a form 0.83 eV over its first, so energies over the bare film may be too high by as much, and the barrier off by as much.", "r²SCAN": 1.01, "rev-vdW-DF2": 0.93, "PBE0-D3(BJ)": 1.02}, {"member": "amorphous HfSiO₄", "note": "It's over 3 bonds. M and X stay bonded at 1 of them. A doubt at one of them: The path's stretches weren't all joined by saddles' own descents, so it may have a further hump. A doubt at one of them: The path's own end is only 0.06 eV under its top, so the way on to the products' lowest form may pass higher.", "r²SCAN+rVV10": 2.49, "r²SCAN": 2.49, "rev-vdW-DF2": 2.4, "PBE0-D3(BJ)": 2.46}, {"member": "amorphous Hf₂Si₂O₅N₂", "note": "It's over 3 bonds. A doubt at one of them: The path's stretches weren't all joined by saddles' own descents, so it may have a further hump. A doubt at one of them: With the gas taken from the path's start, the film relaxes to a form 0.71 eV over its first, so energies over the bare film may be too high by as much, and the barrier off by as much. The path's stretches weren't all joined by saddles' own descents, so it may have a further hump. A doubt at one of them: The path's stretches weren't all joined by saddles' own descents, so it may have a further hump.", "r²SCAN+rVV10": 1.99, "r²SCAN": 1.97, "rev-vdW-DF2": 1.9, "PBE0-D3(BJ)": 1.9}, {"member": "amorphous La₂Si₂O₇", "note": "It's over 2 bonds. M and X stay bonded at 1 of them. A doubt at one of them: With the gas taken from the path's start, the film relaxes to a form 0.42 eV over its first, so energies over the bare film may be too high by as much, and the barrier off by as much. The path's stretches weren't all joined by saddles' own descents, so it may have a further hump.", "r²SCAN+rVV10": 1.82, "r²SCAN": 1.84, "rev-vdW-DF2": 1.71, "PBE0-D3(BJ)": 1.88}, {"member": "amorphous MgSiO₃", "note": "It's over 3 bonds. A rearrangement of the film's own is taken out of it. M and X stay bonded at 1 of them. ", "r²SCAN+rVV10": 2.47, "r²SCAN": 2.48, "rev-vdW-DF2": 2.36, "PBE0-D3(BJ)": 2.42}, {"member": "amorphous SiOCN with 11% H", "note": "It's over 3 bonds. M and X stay bonded at 1 of them. ", "r²SCAN+rVV10": 2.74, "r²SCAN": 2.77, "rev-vdW-DF2": 2.63, "PBE0-D3(BJ)": 2.73}, {"member": "amorphous SiO₂", "note": "It's over 3 bonds.", "r²SCAN+rVV10": 2.15, "r²SCAN": 2.15, "rev-vdW-DF2": 1.94, "PBE0-D3(BJ)": 2.17}, {"member": "amorphous SiO₂ of low density", "note": "It's over 3 bonds. A doubt at one of them: Before the top, the reacting atoms have an imaginary vibration, of 126 cm⁻¹, so a lower structure may lie near.", "r²SCAN+rVV10": 2.18, "r²SCAN": 2.18, "rev-vdW-DF2": 2.09, "PBE0-D3(BJ)": 2.16}, {"member": "amorphous SiO₂ of ordinary density, built by bond switching", "note": "It's over 3 bonds. M and X stay bonded at 1 of them.", "r²SCAN+rVV10": 2.07, "r²SCAN": 2.08, "rev-vdW-DF2": 1.9, "PBE0-D3(BJ)": 2.05}, {"member": "amorphous SiO₂ with one OH group to six Si", "note": "It's over 3 bonds.", "r²SCAN+rVV10": 1.94, "r²SCAN": 1.94, "rev-vdW-DF2": 1.74, "PBE0-D3(BJ)": 1.91}, {"member": "amorphous SiOₓ with x = 1.5", "note": "It's over 3 bonds.", "r²SCAN+rVV10": 2.36, "r²SCAN": 2.37, "rev-vdW-DF2": 2.18, "PBE0-D3(BJ)": 2.35}, {"member": "amorphous SiOₓ with x = 1.75", "note": "It's over 3 bonds. M and X stay bonded at 1 of them.", "r²SCAN+rVV10": 2.26, "r²SCAN": 2.28, "rev-vdW-DF2": 2.16, "PBE0-D3(BJ)": 2.25}, {"member": "amorphous Si₂N₂O", "note": "It's over 3 bonds. M and X stay bonded at 2 of them. A doubt at one of them: The path's stretches weren't all joined by saddles' own descents, so it may have a further hump.", "r²SCAN+rVV10": 2.96, "r²SCAN": 2.98, "rev-vdW-DF2": 2.81, "PBE0-D3(BJ)": 3.01}, {"member": "amorphous Si₄O₅N₂", "note": "It's over 3 bonds. M and X stay bonded at 2 of them.", "r²SCAN+rVV10": 2.39, "r²SCAN": 2.39, "rev-vdW-DF2": 2.33, "PBE0-D3(BJ)": 2.36}, {"member": "amorphous TiSi₂O₆", "note": "It's over 3 bonds. M and X stay bonded at 2 of them. A doubt at one of them: With the gas taken from the path's start, the film relaxes to a form 0.55 eV over its first, so energies over the bare film may be too high by as much, and the barrier off by as much.", "r²SCAN+rVV10": 2.42, "r²SCAN": 2.44, "rev-vdW-DF2": 2.26, "PBE0-D3(BJ)": 2.48}, {"member": "amorphous Y₂Si₂O₇", "note": "It's over 3 bonds. A doubt at one of them: The path's own end is only 0.01 eV under its top, so the way on to the products' lowest form may pass higher. A doubt at one of them: With the gas taken from the path's start, the film relaxes to a form 1.03 eV over its first, so energies over the bare film may be too high by as much, and the barrier off by as much.", "r²SCAN+rVV10": 1.33, "r²SCAN": 1.34, "rev-vdW-DF2": 1.2, "PBE0-D3(BJ)": 1.34}, {"member": "amorphous Zn₂SiO₄", "note": "It's over 3 bonds. M and X stay bonded at 2 of them. A doubt at one of them: The path's stretches weren't all joined by saddles' own descents, so it may have a further hump.", "r²SCAN+rVV10": 1.59, "r²SCAN": 1.59, "rev-vdW-DF2": 1.53, "PBE0-D3(BJ)": 1.58}, {"member": "amorphous ZrSiO₄", "note": "It's over 3 bonds. A doubt at one of them: The path's stretches weren't all joined by saddles' own descents, so it may have a further hump.", "r²SCAN+rVV10": 2.76, "r²SCAN": 2.78, "rev-vdW-DF2": 2.61, "PBE0-D3(BJ)": 2.76}, {"member": "amorphous silicon oxycarbide with 9% C and no H", "note": "It's over 3 bonds. M and X stay bonded at 1 of them.", "r²SCAN+rVV10": 2.03, "r²SCAN": 2.06, "rev-vdW-DF2": 2.02, "PBE0-D3(BJ)": 2.01}, {"member": "borophosphosilicate glass with three B and two P to 14 Si", "note": "It's over 3 bonds. A doubt at one of them: The path's own end is only 0.17 eV under its top, so the way on to the products' lowest form may pass higher.", "r²SCAN+rVV10": 2.31, "r²SCAN": 2.33, "rev-vdW-DF2": 2.17, "PBE0-D3(BJ)": 2.36}, {"member": "borosilicate glass with four B to 15 Si", "note": "It's over 3 bonds.", "r²SCAN+rVV10": 2.02, "r²SCAN": 2.06, "rev-vdW-DF2": 1.93, "PBE0-D3(BJ)": 2.07}, {"member": "densified amorphous SiO₂", "note": "It's over 3 bonds. M and X stay bonded at 1 of them. A doubt at one of them: The path's own end is only 0.18 eV under its top, so the way on to the products' lowest form may pass higher. A doubt at one of them: The path's own end is only 0.15 eV under its top, so the way on to the products' lowest form may pass higher.", "r²SCAN+rVV10": 2.39, "r²SCAN": 2.4, "rev-vdW-DF2": 2.18, "PBE0-D3(BJ)": 2.46}, {"member": "fluorosilicate glass (SiOF) with 7% F", "note": "It's over 3 bonds.", "r²SCAN+rVV10": 1.86, "r²SCAN": 1.88, "rev-vdW-DF2": 1.74, "PBE0-D3(BJ)": 1.85}, {"member": "organosilicate glass (SiCOH) with CH₂ as a quarter of its bridges", "note": "It's over 3 bonds.", "r²SCAN+rVV10": 2.19, "r²SCAN": 2.21, "rev-vdW-DF2": 2.04, "PBE0-D3(BJ)": 2.2}, {"member": "organosilicate glass (SiCOH) with one methyl group to each Si", "note": "It's over 3 bonds.", "r²SCAN+rVV10": 1.75, "r²SCAN": 1.77, "rev-vdW-DF2": 1.61, "PBE0-D3(BJ)": 1.76}, {"member": "organosilicate glass (SiCOH) with one methyl group to three Si", "note": "It's over 3 bonds.", "r²SCAN+rVV10": 1.48, "r²SCAN": 1.5, "rev-vdW-DF2": 1.39, "PBE0-D3(BJ)": 1.48}, {"member": "organosilicate glass (SiCOH) with two methyl groups to three Si", "note": "It's over 3 bonds.", "r²SCAN+rVV10": 1.95, "r²SCAN": 1.94, "rev-vdW-DF2": 1.8, "PBE0-D3(BJ)": 1.94}, {"member": "phosphosilicate glass with one P to eight Si", "note": "It's over 3 bonds. M and X stay bonded at 2 of them. A doubt at one of them: The path's own end is only 0.19 eV under its top, so the way on to the products' lowest form may pass higher.", "r²SCAN+rVV10": 2.52, "r²SCAN": 2.54, "rev-vdW-DF2": 2.4, "PBE0-D3(BJ)": 2.52}, {"member": "porous organosilicate glass (SiCOH) with two methyl groups to three Si", "note": "It's over 3 bonds.", "r²SCAN+rVV10": 1.73, "r²SCAN": 1.77, "rev-vdW-DF2": 1.59, "PBE0-D3(BJ)": 1.76}]}, {"quantity": "a typical energy of reaction, in eV", "methods_and_checks": ["Plane-wave PAW DFT in VASP 6.6.1, at Γ, in periodic amorphous cells with no surface, which a learned potential quenched or annealed and DFT relaxed. The learned potential PET-MAD searched the bonds, and r²SCAN+rVV10 repeated a few. The other methods are single points at its structures. A molecule H–Y splits across a bond M–X, to give M–Y and X–H. It reacts, with no second one to help it, and energies have no zero-point term. A top is a path's highest saddle, and its barrier counts from the lowest minimum found before it, inside the film. A lowest value is among the few bonds that DFT repeated, and a typical one is a mean over about three near the potential's median. Energies over the free gas include the strain of making room in a cell of fixed volume, which a surface would spare, and which can outweigh the bonds' own energies in a dense film or for a large molecule. At a metal, Y usually ends among several cations, of which M is only one and needn't be the nearest, so a film's different bonds can give much the same products. In a silicate X may have no second Si, so that the reaction there cuts no bridge between two Si. These reactions missed our thin check against measurements: the lowest energies of reaction were about 1.1 eV (530%) too low, the measured ones lay between our lowest and typical ones, and one of three orders was wrong. In small molecules all four functionals put such tops about 0.2 eV (15%) under CCSD(T)'s, so their agreement doesn't bound the error. A typical value is also unsure by about 0.2 eV (11 to 27%), from the choice of bonds. In films with a metal, a harder search moved values by up to 0.4 eV (about half their size), and a large molecule's typical ones by far more."], "members": [{"member": "amorphous Al₂SiO₅", "note": "It's over 3 bonds. M and X stay bonded at 3 of them.", "r²SCAN+rVV10": 1.21, "r²SCAN": 1.5, "rev-vdW-DF2": 1.33, "PBE0-D3(BJ)": 1.12}, {"member": "amorphous CaMgSi₂O₆", "note": "It's over 3 bonds. A doubt at one of them: With the gas taken from the path's start, the film relaxes to a form 0.19 eV over its first, so energies over the bare film may be too high by as much, and the barrier off by as much. A doubt at one of them: With the gas taken from the path's start, the film relaxes to a form 0.83 eV over its first, so energies over the bare film may be too high by as much, and the barrier off by as much.", "r²SCAN+rVV10": 1.04, "r²SCAN": 1.36, "rev-vdW-DF2": 1.13, "PBE0-D3(BJ)": 1.08}, {"member": "amorphous HfSiO₄", "note": "It's over 3 bonds. M and X stay bonded at 1 of them. ", "r²SCAN+rVV10": 0.14, "r²SCAN": 0.46, "rev-vdW-DF2": 0.22, "PBE0-D3(BJ)": 0.19}, {"member": "amorphous Hf₂Si₂O₅N₂", "note": "It's over 3 bonds. A doubt at one of them: With the gas taken from the path's start, the film relaxes to a form 0.71 eV over its first, so energies over the bare film may be too high by as much, and the barrier off by as much.", "r²SCAN+rVV10": 0.93, "r²SCAN": 1.25, "rev-vdW-DF2": 1.23, "PBE0-D3(BJ)": 0.76}, {"member": "amorphous La₂Si₂O₇", "note": "It's over 2 bonds. M and X stay bonded at 1 of them. A doubt at one of them: With the gas taken from the path's start, the film relaxes to a form 0.42 eV over its first, so energies over the bare film may be too high by as much, and the barrier off by as much.", "r²SCAN+rVV10": 0.94, "r²SCAN": 1.29, "rev-vdW-DF2": 1.01, "PBE0-D3(BJ)": 1.07}, {"member": "amorphous MgSiO₃", "note": "It's over 3 bonds. A rearrangement of the film's own is taken out of it. M and X stay bonded at 1 of them.", "r²SCAN+rVV10": 1.67, "r²SCAN": 1.95, "rev-vdW-DF2": 1.88, "PBE0-D3(BJ)": 1.57}, {"member": "amorphous SiOCN with 11% H", "note": "It's over 3 bonds. M and X stay bonded at 1 of them.", "r²SCAN+rVV10": 1.59, "r²SCAN": 1.87, "rev-vdW-DF2": 1.56, "PBE0-D3(BJ)": 1.57}, {"member": "amorphous SiO₂", "note": "It's over 3 bonds.", "r²SCAN+rVV10": 0.97, "r²SCAN": 1.23, "rev-vdW-DF2": 0.94, "PBE0-D3(BJ)": 1.01}, {"member": "amorphous SiO₂ of low density", "note": "It's over 3 bonds.", "r²SCAN+rVV10": 0.87, "r²SCAN": 1.07, "rev-vdW-DF2": 0.89, "PBE0-D3(BJ)": 0.86}, {"member": "amorphous SiO₂ of ordinary density, built by bond switching", "note": "It's over 3 bonds. M and X stay bonded at 1 of them.", "r²SCAN+rVV10": 1.18, "r²SCAN": 1.44, "rev-vdW-DF2": 1.19, "PBE0-D3(BJ)": 1.19}, {"member": "amorphous SiO₂ with one OH group to six Si", "note": "It's over 3 bonds.", "r²SCAN+rVV10": 0.91, "r²SCAN": 1.16, "rev-vdW-DF2": 0.88, "PBE0-D3(BJ)": 0.92}, {"member": "amorphous SiOₓ with x = 1.5", "note": "It's over 3 bonds.", "r²SCAN+rVV10": 1.13, "r²SCAN": 1.38, "rev-vdW-DF2": 1.05, "PBE0-D3(BJ)": 1.15}, {"member": "amorphous SiOₓ with x = 1.75", "note": "It's over 3 bonds. M and X stay bonded at 1 of them.", "r²SCAN+rVV10": 1.1, "r²SCAN": 1.37, "rev-vdW-DF2": 1.15, "PBE0-D3(BJ)": 1.1}, {"member": "amorphous Si₂N₂O", "note": "It's over 3 bonds. M and X stay bonded at 2 of them.", "r²SCAN+rVV10": 1.46, "r²SCAN": 1.79, "rev-vdW-DF2": 1.42, "PBE0-D3(BJ)": 1.35}, {"member": "amorphous Si₄O₅N₂", "note": "It's over 3 bonds. M and X stay bonded at 2 of them.", "r²SCAN+rVV10": 1.56, "r²SCAN": 1.83, "rev-vdW-DF2": 1.6, "PBE0-D3(BJ)": 1.49}, {"member": "amorphous TiSi₂O₆", "note": "It's over 3 bonds. M and X stay bonded at 2 of them. A doubt at one of them: With the gas taken from the path's start, the film relaxes to a form 0.55 eV over its first, so energies over the bare film may be too high by as much, and the barrier off by as much.", "r²SCAN+rVV10": 0.68, "r²SCAN": 0.98, "rev-vdW-DF2": 0.7, "PBE0-D3(BJ)": 0.76}, {"member": "amorphous Y₂Si₂O₇", "note": "It's over 3 bonds. A doubt at one of them: With the gas taken from the path's start, the film relaxes to a form 1.03 eV over its first, so energies over the bare film may be too high by as much, and the barrier off by as much.", "r²SCAN+rVV10": 1.29, "r²SCAN": 1.59, "rev-vdW-DF2": 1.42, "PBE0-D3(BJ)": 1.13}, {"member": "amorphous Zn₂SiO₄", "note": "It's over 3 bonds. M and X stay bonded at 2 of them.", "r²SCAN+rVV10": 1.28, "r²SCAN": 1.62, "rev-vdW-DF2": 1.25, "PBE0-D3(BJ)": 1.36}, {"member": "amorphous ZrSiO₄", "note": "It's over 3 bonds.", "r²SCAN+rVV10": 0.97, "r²SCAN": 1.3, "rev-vdW-DF2": 1.05, "PBE0-D3(BJ)": 0.94}, {"member": "amorphous silicon oxycarbide with 9% C and no H", "note": "It's over 3 bonds. M and X stay bonded at 1 of them.", "r²SCAN+rVV10": 0.9, "r²SCAN": 1.14, "rev-vdW-DF2": 1.01, "PBE0-D3(BJ)": 0.87}, {"member": "borophosphosilicate glass with three B and two P to 14 Si", "note": "It's over 3 bonds.", "r²SCAN+rVV10": 0.75, "r²SCAN": 1.02, "rev-vdW-DF2": 0.77, "PBE0-D3(BJ)": 0.79}, {"member": "borosilicate glass with four B to 15 Si", "note": "It's over 3 bonds.", "r²SCAN+rVV10": 0.89, "r²SCAN": 1.15, "rev-vdW-DF2": 0.91, "PBE0-D3(BJ)": 0.95}, {"member": "densified amorphous SiO₂", "note": "It's over 3 bonds. M and X stay bonded at 1 of them.", "r²SCAN+rVV10": 1.33, "r²SCAN": 1.62, "rev-vdW-DF2": 1.29, "PBE0-D3(BJ)": 1.37}, {"member": "fluorosilicate glass (SiOF) with 7% F", "note": "It's over 3 bonds.", "r²SCAN+rVV10": 0.76, "rev-vdW-DF2": 0.79, "PBE0-D3(BJ)": 0.79}, {"member": "organosilicate glass (SiCOH) with CH₂ as a quarter of its bridges", "note": "It's over 3 bonds.", "r²SCAN+rVV10": 1.24, "r²SCAN": 1.48, "rev-vdW-DF2": 1.22, "PBE0-D3(BJ)": 1.27}, {"member": "organosilicate glass (SiCOH) with one methyl group to each Si", "note": "It's over 3 bonds.", "r²SCAN+rVV10": 0.48, "r²SCAN": 0.7, "rev-vdW-DF2": 0.51, "PBE0-D3(BJ)": 0.51}, {"member": "organosilicate glass (SiCOH) with one methyl group to three Si", "note": "It's over 3 bonds.", "r²SCAN+rVV10": 1.03, "r²SCAN": 1.27, "rev-vdW-DF2": 1.03, "PBE0-D3(BJ)": 1.07}, {"member": "organosilicate glass (SiCOH) with two methyl groups to three Si", "note": "It's over 3 bonds.", "r²SCAN+rVV10": 0.63, "r²SCAN": 0.86, "rev-vdW-DF2": 0.69, "PBE0-D3(BJ)": 0.66}, {"member": "phosphosilicate glass with one P to eight Si", "note": "It's over 3 bonds. M and X stay bonded at 2 of them.", "r²SCAN+rVV10": 0.8, "r²SCAN": 1.07, "rev-vdW-DF2": 0.79, "PBE0-D3(BJ)": 0.81}, {"member": "porous organosilicate glass (SiCOH) with two methyl groups to three Si", "note": "It's over 3 bonds.", "r²SCAN+rVV10": 0.51, "rev-vdW-DF2": 0.54, "PBE0-D3(BJ)": 0.54}]}]}